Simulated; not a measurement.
{"formula": "La2Cu3AlGe4", "space_group": "P-4m2", "property": "electric field gradients and quadrupole couplings", "method": {"name": "r²SCAN", "program": "dft", "known_error": "In our tests on 74 crystals, 83 quadrupole couplings of various elements lay typically 10% from the measured ones, and within 25% four times in five, though small ones can be far off."}, "notes": ["The gradients are for atoms at rest. Vzz is the tensor's principal value of largest size. A coupling is the size of eQVzz/h, for the isotope's tabulated quadrupole moment Q (Stone, IAEA, INDC(NDS)-0833, 2021). A site's number counts its element's sites in the structure's order."], "caution": "Some of these results are doubtful; see the notes after them.", "structure": {"cell": {"a": 4.23, "c": 10.388}, "sites": [["La", "2g", 0, 0.5, 0.2574], ["Cu", "1a", 0, 0, 0], ["Cu", "2g", 0, 0.5, 0.6253], ["Al", "1b", 0.5, 0.5, 0], ["Ge", "1c", 0.5, 0.5, 0.5], ["Ge", "1d", 0, 0, 0.5], ["Ge", "2g", 0, 0.5, 0.8589]], "relaxed_in": "r²SCAN", "starting_structure": "a calculated one from the Alexandria database"}, "values": {"sites": {"La": {"Vzz_1e21_V_per_m2": 5.28, "asymmetry": 0.32, "isotope": "139La", "quadrupole_coupling_size_MHz": 26.3, "highest_NQR_line_MHz": 5.57}, "Cu1": {"Vzz_1e21_V_per_m2": -2.27, "asymmetry": 0.0, "Vzz_axis": "along c", "isotope": "63Cu", "quadrupole_coupling_size_MHz": 12.1, "highest_NQR_line_MHz": 6.04}, "Cu2": {"Vzz_1e21_V_per_m2": 0.54, "asymmetry": 0.97, "isotope": "63Cu", "quadrupole_coupling_size_MHz": 2.86, "highest_NQR_line_MHz": 1.64}, "Al": {"Vzz_1e21_V_per_m2": -1.39, "asymmetry": 0.0, "isotope": "27Al", "quadrupole_coupling_size_MHz": 4.94, "highest_NQR_line_MHz": 1.48}, "Ge1": {"Vzz_1e21_V_per_m2": -13.5, "asymmetry": 0.0, "isotope": "73Ge", "quadrupole_coupling_size_MHz": 63.8, "highest_NQR_line_MHz": 10.6}, "Ge2": {"Vzz_1e21_V_per_m2": -14.2, "asymmetry": 0.0, "isotope": "73Ge", "quadrupole_coupling_size_MHz": 67.1, "highest_NQR_line_MHz": 11.2}, "Ge3": {"Vzz_1e21_V_per_m2": -2.39, "asymmetry": 0.17, "isotope": "73Ge", "quadrupole_coupling_size_MHz": 11.3, "highest_NQR_line_MHz": 1.88}}}, "ground_state": {"method": "r²SCAN", "program": "dft", "energy_above_hull_meV_per_atom": 12, "magnetic_order": "none"}, "notes_on_the_results": {"notes": ["By Löwdin's projections, Cu1's d orbitals hold 9.72 electrons, and dxy + dx²−y² − (dxz + dyz)/2 − dz² is 0.00, with z along the axis of Vzz; Cu2's d orbitals hold 9.68 electrons, and dxy + dx²−y² − (dxz + dyz)/2 − dz² is 0.00, with z along the axis of Vzz. These counts move charge from anions to cations, so they compare only between sites with like neighbours, and to about 0.03 electron. A positive imbalance makes Vzz more positive, but uneven p orbitals, which aren't counted, often outweigh it.", "At La, Al, Ge1, Ge2 and Ge3, a coarser mesh of k-points may change the gradient by up to a quarter, or by 0.04 × 10²¹ V/m² where it is small.", "Where the asymmetry is near 1, Vzz's sign and axis say little."]}, "run_times": {"this_property": ["r²SCAN single point with electric field gradients (10 atoms, 2,250 k-points): 27 s on 16 vCPUs (AMD EPYC).", "r²SCAN single point with electric field gradients (10 atoms, 968 k-points): 56 s on 4 vCPUs (AMD EPYC).", "r²SCAN single point (10 atoms, 486 k-points): 44 s on 4 vCPUs (AMD EPYC).", "Together these used 14 vCPU-minutes."]}}